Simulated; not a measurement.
{"formula": "MgCo4P2", "space_group": "P4_2/mnm", "property": "magnetocrystalline anisotropy and orbital moments", "method": {"name": "r²SCAN with spin–orbit coupling, in the projected form, by second variation, summed by tetrahedra, without the spins' canting", "program": "dft", "known_error": "On 20 ferromagnetic metals in our tests, given their measured structures and orders, it had the measured easy direction for 16 and the anisotropy constant within a factor of two for 10, but another order can reverse its sign. r²SCAN has no unique form for spins that can tilt. On 60 random magnets with small cells, in the DFT code but with smearing, older PAW data and coarser k-meshes, the spin–orbit part in its multicollinear form, which we trust less, differed from the projected form's by a median of 21%, and had the other sign for 6."}, "notes": ["The anisotropy is for 0 K, and includes the dipolar energy. We haven't tested the orbital moments against measurements.", "The remaining notes are on the crystal's structure and ground state.", "r²SCAN puts the magnetic metals Cr, Fe and Co too low in energy beside many of their compounds, so one that has been made can seem unstable, most of all where that element is among its competing phases.", "r²SCAN can give a metal moments that are too large, or that the real one lacks, and can choose the wrong order."], "values": {"anisotropy_constant_MJ_per_m3": -0.5, "anisotropy_energy_meV_per_magnetic_atom": -0.064, "easy_plane_at_right_angles_to": "c", "direction_is_clear_of_the_k_point_error": true, "orbital_moments_μB": {"spins along c": {"Co": 0.03}, "spins along a": {"Co": 0.029}}}, "structure": {"cell": {"a": 6.858, "c": 3.492}, "sites": [["Mg", "2a", 0, 0, 0], ["Co", "8i", 0.1664, 0.5735, 0], ["P", "4f", 0.2682, 0.2682, 0]], "relaxed_in": "r²SCAN", "starting_structure": "a calculated one from the Alexandria database"}, "ground_state": {"method": "r²SCAN", "program": "dft", "energy_above_hull_meV_per_atom": 94, "magnetic_order": "antiferromagnetic"}, "notes_on_the_results": {"notes": ["In the calculated order, spins are parallel out to 2.48 Å, and opposed in all of the Co–Co pairs at 2.52 Å and in none at 3.49 Å. The real crystal's pattern can be another.", "Spin–orbit coupling is added to the collinear state by second variation. In r²SCAN the spin moments within atomic spheres are Co ±0.81 μB.", "The spins lie in the plane at right angles to c. Along c they cost 0.064 meV per magnetic atom more, so K = −0.50 MJ/m³, to within about 0.02 from the k-points and how they are summed.", "In meV per magnetic atom, the energy along a less that along c is made of −0.068 from spin–orbit coupling in second variation with smearing, −0.002 from removing the smearing and +0.006 from the dipolar fields between the atoms (without a sample's shape). Half the change in each element's spin–orbit energy is Mg +0.000, Co −0.063, P −0.003. That splits what two elements cause together equally between them, and would add up to the first part if second order were exact.", "Orbital moments are means over a site's atoms, projected on orthogonalised (Löwdin) atomic orbitals, in second variation, and positive where parallel to the atom's spin.", "The dipolar part is summed over the spin density of the run without spin–orbit coupling. It leaves out each atom's field on itself, taking an atom to be all the points that lie nearest to it.", "In its projected form, r²SCAN sees the spin density only along the direction that is being tested, so a tilt of the spins away from that direction has no exchange field. Symmetry lets the spins cant when they lie along some of these directions. The projected form leaves out the energy of that canting, which can exceed the whole anisotropy, and reverse its sign.", "The finest k-mesh has 2,048 points. The directions' energies are summed on it by tetrahedra, which have no smearing but converge more slowly with the k-mesh. The density, the spin and orbital moments and the elements' shares have a Gaussian smearing of 0.1 eV. The PAW data and the cutoff, of 561 eV, are the defaults of the DFT code."]}, "run_times": {"this_property": ["r²SCAN single point (14 atoms, 256 k-points, spin-polarised): 36 s on 4 vCPUs (Intel Xeon).", "NumPy and SciPy, dipolar sum over the spin density: 9 s on 4 vCPUs (Intel Xeon).", "r²SCAN single point with force-theorem magnetic anisotropy, continued from the converged state (14 atoms, 256 k-points, 2,048-point k-mesh for the non-self-consistent bands, spin-polarised): 7.7 min on 4 vCPUs (Intel Xeon).", "Together these used 34 vCPU-minutes."]}}